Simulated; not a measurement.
{"formula": "B4C", "space_group": "Cm", "property": "a first look at the mean thermal expansion and, from orthorhombic up, each axis's", "method": {"name": "quasi-harmonic phonons in a learned potential, starting from the crystal as relaxed in r²SCAN", "program": "the learned potential PET-OMat", "settings": {"potential": "PET-OMat"}, "run_in": "PET-OMat", "by_quantity": ["bulk modulus: PET-OMat, Reuss's bound at 300 K, on a structure that the potential relaxed and DFT didn't", "Grüneisen parameter: PET-OMat, quasi-harmonic to first order, on a structure that the potential relaxed and DFT didn't, at 300 K", "heat capacity: PET-OMat, quasi-harmonic to first order, at constant pressure, on a structure that the potential relaxed and DFT didn't, at 300 K", "linear thermal expansion: PET-OMat, quasi-harmonic to first order, on a structure that the potential relaxed and DFT didn't, at 300 K; a mean over directions", "mean linear thermal expansion: PET-OMat, quasi-harmonic to first order, on a structure that the potential relaxed and DFT didn't; a mean over directions"], "in_general": "The potential, not DFT, relaxes the crystal, whose phonons are calculated with it pulled and pushed. Grüneisen's relation gives the expansion, at the volume of 0 K. A potential's phonons can change erratically with strain. Which axis expands most is often wrong. The potential gives the forces and stresses. Our own scripts relax the crystal and take its compliance and force constants by finite differences, phonopy interpolates those, and the scripts sum over the modes.", "caveats": ["This first-order formula was chosen here over the full quasi-harmonic one because it matched measured expansions better, and this crystal may have been among those compared.", "Real boron carbide has mostly B₁₁C icosahedra and C–B–C chains, and is rhombohedral because the C takes different places in different icosahedra. In this ordered monoclinic model it always takes the same."]}, "structure": {"cell": {"a": 8.753, "b": 5.594, "c": 5.045, "beta": 118.8}, "sites": [["B", "2a", 0, 0, 0], ["B", "2a", 0.1852, 0, 0.6568], ["B", "2a", 0.3834, 0, 0.6312], ["B", "2a", 0.6939, 0, 0.8083], ["B", "4b", 0.0249, 0.1625, 0.324], ["B", "4b", 0.1327, 0.2568, 0.1185], ["B", "4b", 0.2509, 0.2543, 0.5141], ["B", "4b", 0.3566, 0.161, 0.304], ["C", "2a", 0.1965, 0, 0.9944], ["C", "2a", 0.5729, 0, 0.9232], ["C", "2a", 0.8177, 0, 0.701]], "relaxed_in": "r²SCAN", "starting_structure": "a calculated one from the Materials Project"}, "values": {"mean_linear_thermal_expansion_at_300_K_by_a_learned_potential_in_10⁻⁶/K": 2.7, "mean_linear_thermal_expansion_from_300_to_1000_K_by_a_learned_potential_in_10⁻⁶/K": 5.5, "mean_Grüneisen_parameter_at_300_K_by_a_learned_potential": 0.73, "thermal_pressure_coefficient_at_300_K_by_a_learned_potential_in_MPa/K": 1.81, "Reuss_bulk_modulus_at_300_K_by_a_learned_potential_in_GPa": "219.8 (and 229.3 at 0 K without vibrations)", "heat_capacity_at_constant_pressure_at_300_K_by_a_learned_potential_in_J/(K·mol_of_atoms)": 11.1, "thermal_expansion_along_a_at_300_K_by_a_learned_potential_in_10⁻⁶/K": null, "thermal_expansion_along_b_at_300_K_by_a_learned_potential_in_10⁻⁶/K": null, "thermal_expansion_along_c_at_300_K_by_a_learned_potential_in_10⁻⁶/K": null}, "notes_on_the_results": {"notes": ["Thermal expansion, quasi-harmonic to first order, in the learned potential PET-OMat, which learned PBE. The potential itself relaxed the crystal, to 7.27 Å³ per atom, and every value here is for that structure, which DFT didn't relax. The phonons are on a dense mesh, with the crystal pulled and pushed a little. This tool gives the axes only where the symmetry is clearly orthorhombic or higher. It leaves out electrons, spins, defects, melting and other changes of phase, and any anharmonicity beyond the modes' shift with strain.", "At 300 K the mean linear coefficient is 2.7 × 10⁻⁶/K. The mean coefficient is 0.1 at 100 K, 1.1 at 200 K, 4.1 at 400 K, 5.0 at 500 K, 6.1 at 700 K, 6.8 at 1000 K and 7.2 at 1300 K, and averages 5.5 from 300 to 1000 K. The modes and the stiffness are kept as at 0 K, so a real crystal's coefficient usually rises further when hot.", "At 300 K the coefficient is the mean Grüneisen parameter, 0.73, times the heat capacity, 2.49 J/(K cm³), over three times the bulk modulus, 220.3 GPa by Reuss's bound, all at the volume that zero-point motion gives at 0 K. The first two multiply to the thermal pressure coefficient, by which the pressure rises at fixed volume: 1.81 MPa/K.", "The lowest third of the modes, at 428 cm⁻¹ on average and with 80% of their kinetic energy on B, have a Grüneisen parameter of 0.41, and add 0.8 × 10⁻⁶/K to the mean coefficient. For the middle third (701 cm⁻¹, 85% on B) those are 1.06 and 1.3, and for the highest (1020 cm⁻¹, 76% on B) 1.18 and 0.7.", "Zero-point motion changes the static crystal's volume by +1.32%, and warming to 300 K by a further +0.07%. That takes the bulk modulus from the static crystal's 229.3 GPa to 219.8. The heat capacity at 300 K is 11.0 J/(K·mol of atoms) at constant volume, and 11.1 at constant pressure."]}, "run_times": {"this_calculation": ["The learned potential PET-OMat, relaxation (15 atoms): 17 s on 4 vCPUs (AMD EPYC).", "The learned potential PET-OMat, relaxation, and quasi-harmonic phonons in supercells (15-atom unit cell): 2.0 min on 4 vCPUs (AMD EPYC).", "Together these used 9.3 vCPU-minutes."]}}